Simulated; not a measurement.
{"formula": "La2IrGa3", "space_group": "Fmmm", "property": "plasma frequency and Fermi velocity", "method": {"name": "r²SCAN", "program": "The DFT code and BoltzTraP2 26.3.1", "known_error": "In our tests on 28 metals, its plasma frequencies missed the measured ones by 13% in the median and were mostly too high, most of all in the magnets Fe and FeSn, at 1.7 and 2.6 times the measured."}, "notes": ["BoltzTraP2 interpolated the bands from 6647 irreducible k-points. The sums over the Fermi surface are at 300 K, without spin–orbit coupling. The plasma frequency is Drude's, unscreened. All electrons are taken to have one mean free path λ, which isn't calculated. Correlations that make electrons heavier are left out."], "values": {"plasma_frequency_eV": 2.61, "rms_fermi_velocity_1e5_m_per_s": 3.13, "resistivity_times_mean_free_path_1e-16_ohm_m2": 26.4, "lowest_plasma_frequency_eV": 2.02, "highest_plasma_frequency_eV": 2.94, "resistivity_times_mean_free_path_along_best_axis_1e-16_ohm_m2": 20.1, "resistivity_times_mean_free_path_along_worst_axis_1e-16_ohm_m2": 35.9}, "structure": {"cell": {"a": 8.469, "b": 8.778, "c": 15.019}, "sites": [["La", "8f", 0.25, 0.25, 0.25], ["La", "8g", 0.2298, 0, 0], ["Ir", "8i", 0, 0, 0.1632], ["Ga", "8i", 0, 0, 0.3303], ["Ga", "16m", 0, 0.2471, 0.4153]], "relaxed_in": "r²SCAN", "starting_structure": "a calculated one from the Alexandria database"}, "ground_state": {"method": "r²SCAN", "program": "dft", "energy_above_hull_meV_per_atom": 62, "magnetic_order": "none"}, "notes_on_the_results": {"notes": ["The plasma frequency is 2.94 eV along b, 2.77 along c and 2.02 along a, with a root mean square of 2.61. On their own k-mesh, these sums have 0.62 states per eV and atom at the Fermi level.", "The resistivity times λ is 20.1 × 10⁻¹⁶ Ω m² along b, 27.7 along c and 35.9 along a, with a harmonic mean of 26.4."]}, "run_times": {"this_property": ["r²SCAN single point with band energies, 15 runs (12 atoms, 189 k-points): from 14 s (bands at 54 k-points) to 2.9 min (bands at 1,662 k-points) on 16 vCPUs, summing to 21 min.", "BoltzTraP2, band interpolation and Boltzmann transport, 5 runs (12 atoms, 7 bands): from 4 s (54 irreducible k-points) to 45 s (2,293 irreducible k-points) on 4 vCPUs (AMD EPYC), summing to 69 s.", "BoltzTraP2, band interpolation and Boltzmann transport (12 atoms, 7 bands, 6,647 irreducible k-points): 3.1 min on 32 vCPUs (AMD EPYC).", "Together these used 7.3 vCPU-hours."]}}